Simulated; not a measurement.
{"step": "CH3N(CH2)NH2* + O* → CH3N(CH)NH2* + OH*", "face": "W(110)", "about": "Part of a network of reactions for the thermal atomic layer deposition of W on itself. The slab was cut from the crystal at rev-vdW-DF2's lattice (a = 3.172 Å), and is 6.7 Å thick, with its lowest 50% of atoms held. In rev-vdW-DF2's tests of this slab with Cl, CO and an adatom, a finer k-mesh than the energies' moved an energy of adsorption by up to 0.04 eV (2.1%), a wider cell (where the site was the same) by 0.010 eV (0.5%), and more held layers by 0.02 eV (0.8%), where the percentages are of those energies' mean size.", "method": "Plane-wave PAW DFT in our DFT code. rev-vdW-DF2 made the structures and vibrations, from starts that learned potentials proposed, and r²SCAN+rVV10, optB88-vdW and RPBE are single points on those structures. optB88-vdW is close kin to rev-vdW-DF2, so their agreement shows little, and RPBE has no dispersion, so it binds large fragments too weakly. A star marks what is adsorbed. Each fragment is alone in its cell on a clean face, where a film that grows is crowded and rough. Energies are electronic, with no zero-point energy unless they say so. The slab is W64, with its lowest 32 atoms held, in a cell of 1.14 nm² by 25 Å, with a dipole correction. Its k-mesh is 3×3 for structures and 3×3 for energies, which are extrapolated from a Gaussian smearing of 0.2 eV. Each energy had a search for lower electronic states. rev-vdW-DF2's also tested for a magnet, and the other methods have spin only where it found one. Wavenumbers are with the slab held still, so by the reduced mass the stretch of a bond to one of its atoms is too low, by up to about half where that atom is much the lighter. Reactants and products are each at their lowest found, and apart, from runs that aren't among those timed here. Atoms count as bonded within 1.22 times the sum of their covalent radii plus 0.1 Å, and hollows of different stacking aren't told apart.", "search": "The learned potential PET-MAD began 18 scans and 40 guesses with the bonds half made, and refined the lowest, which it also tried at 24 other places. Another learned potential climbed from 32 copies of the lowest tops. DFT tried 2 of the lowest paths, and a lower one may exist. Moves between sites and conformers are taken to be faster than the step. One calculator jumped between all these structures, which is the likely cause of any warning on its trajectory's energy.", "known_errors": ["Against 15 barriers of small molecules on Ru, Rh, Ir and NiAl, derived from measurements (three are those of functionals that match molecular beams, one of them RPBE), the mean absolute error was 0.41 eV (46% of the mean size) in rev-vdW-DF2, 0.50 (55%) in r²SCAN+rVV10, 0.35 (39%) in optB88-vdW and 0.16 (18%) in RPBE. On average rev-vdW-DF2 put the 7 from the gas 0.56 eV (77%) too low, the 5 splittings on the surface 0.29 eV (31%) too low and the 3 recombinations 0.28 eV (22%) too high. In rev-vdW-DF2, 29 differences between them of over 0.2 eV (0.87 on average) were 58% off, and 86% had the right sign. So rev-vdW-DF2 missed our pass mark (0.2 eV and 25%, with differences under 50% off and 85% right in sign). RPBE met it. Trends between faces are barely tested. No measured case had a halogen, a precursor or a large ligand, or was on Mo or a silicide.", "A random 162 steps were searched again on PET-MAD alone, about three times as hard and from another seed. In rev-vdW-DF2 its top was over 0.1 eV lower (about 14% of a typical barrier) in 24, and that much higher in 11. Only 10 of the lower ones were converged saddles that lead to the products, and those were at most 0.5 eV lower.", "As a test of the program alone, VASP made r²SCAN+rVV10 single points on the same structures for 1099 steps of smaller fragments without spin. Its barriers differed from our DFT code's by a mean 0.004 eV (0.6% of their mean size), and by at most 0.03."], "outcome": "The top is a saddle that was converged on DFT's forces, with a negative curvature along its mode. DFT relaxations from its two sides gave the structures before and after it. Those could stop at 0.05 eV/Å, so either may be a shelf and no true minimum.", "top_above_the_reactants_eV": {"rev-vdW-DF2": 1.3, "r²SCAN+rVV10": 1.4, "optB88-vdW": 1.35, "RPBE": 1.36, "range": "0.10 eV, 7% of their mean size (0.10 eV without RPBE)"}, "reaction_energy_eV": {"rev-vdW-DF2": 0.57, "r²SCAN+rVV10": 0.58, "optB88-vdW": 0.61, "RPBE": 0.59, "range": "0.04 eV, 7% of their mean size (0.04 eV without RPBE)", "signs": "agree"}, "rates": {"about": "By transition-state theory, at kT/h over the highest in free energy of the top and the two sides, with no tunnelling, diffusion or count of equivalent paths. Where two fragments meet, a constant is per site, and is to be multiplied by both coverages. The adsorbate's atoms vibrate harmonically on a rigid slab, with imaginary modes and those under 50 cm⁻¹ raised to that, which understates the entropy of what is loosely bound.", "°C": [200, 300, 400], "forward": {"rev-vdW-DF2_zero_point_change_to_the_top_eV": -0.12, "rev-vdW-DF2_prefactor_over_the_top_at_300_°C_per_s": "6.7e+12", "log10_rate_constant_per_s": {"rev-vdW-DF2": [0.2, 2.5, 4.1], "r²SCAN+rVV10": [-0.9, 1.6, 3.3], "optB88-vdW": [-0.3, 2.1, 3.7], "RPBE": [-0.4, 1.9, 3.6], "range": [1.1, 0.9, 0.8], "range_without_RPBE": [1.1, 0.9, 0.8]}}, "backward": {"rev-vdW-DF2_zero_point_change_to_the_top_eV": -0.11, "rev-vdW-DF2_prefactor_over_the_top_at_300_°C_per_s": "3.7e+12", "log10_rate_constant_per_s": {"rev-vdW-DF2": [6.0, 7.2, 8.0], "r²SCAN+rVV10": [5.0, 6.3, 7.2], "optB88-vdW": [5.9, 7.1, 7.9], "RPBE": [5.5, 6.7, 7.6], "range": [1.0, 0.9, 0.8], "range_without_RPBE": [1.0, 0.9, 0.8]}}}, "in_rev-vdW-DF2": {"apart": {"CH3N(CH2)NH2*": "C to 2 W; H to 1 W; N to 1 W (×2)", "O*": "O to 3 W", "CH3N(CH)NH2*": "C to 3 W; N to 1 W (×2)", "OH*": "O to 3 W"}, "along_the_path": {"before": {"eV_against_the_top_on_the_structures_mesh": -1.25, "parting_C1–H3_Å": 1.12, "forming_H3–O12_Å": 2.36, "bonded": "C to 2 W; N to 1 W (×2); O to 3 W"}, "top": {"eV_against_the_top_on_the_structures_mesh": 0.0, "parting_C1–H3_Å": 1.65, "forming_H3–O12_Å": 1.24, "bonded": "C to 2 W; H to 1 W; N to 1 W (×2); O to 3 W"}, "after": {"eV_against_the_top_on_the_structures_mesh": -0.47, "parting_C1–H3_Å": 3.08, "forming_H3–O12_Å": 0.98, "bonded": "C to 3 W; N to 1 W (×2); O to 2 W"}}, "at_the_top": {"bonds_to_the_slab_Å": {"C1–W(s)": [2.24, 2.3], "H3–W(s)": [1.96], "N4–W(s)": [2.24], "N9–W(s)": [2.26], "O12–W(s)": [2.11, 2.16, 2.29]}, "own_bonds_Å": {"C1–N4": 1.5, "N4–C5": 1.48, "N4–N9": 1.48, "H3–O12": 1.24}, "bader_charge_e": -1.49, "bader_charges_e": {"C1": -0.41, "N4": -0.72, "C5": 0.29, "N9": -0.75, "O12": -1.14}, "work_function_eV": {"clean": 5.02, "with_it": 3.83}, "d_band_centre_of_the_bonded_atoms_when_clean_eV": 0.0, "largest_move_of_a_slab_atom_Å": 0.12, "wavenumbers_cm-1": "1375i 138 158 198 248 257 309 335 345 372 456 511 519 559 617 683 755 820 1003 1042 1067 1098 1165 1189 1256 1394 1422 1438 1525 1567 2868 2912 3003 3049 3239 3339", "structure_Å": "C1 0.00 0.00 1.76; H2 -0.53 -0.34 2.67; H3 -0.45 1.59 1.80; N4 1.42 0.32 2.09; C5 1.62 1.13 3.31; H6 1.08 2.08 3.19; H7 1.22 0.59 4.19; H8 2.69 1.35 3.44; N9 2.21 -0.94 2.21; H10 1.69 -1.60 2.81; H11 3.11 -0.70 2.64; O12 -0.61 2.75 1.41; W(s) -1.03 0.98 0.03; W(s) -0.11 -1.55 0.06; W(s) 1.86 1.00 0.00; W(s) 2.69 -1.61 0.10; W(s) -1.96 3.62 0.05; W(s) 0.84 3.58 0.06"}}, "run_times": ["a search for a fragment's poses with the learned potential PET-MAD (75 atoms): 328 s on 16 vCPUs (AMD EPYC).", "a search for a step's saddles with the learned potential PET-MAD (76 atoms): 866 s on 16 vCPUs (AMD EPYC).", "rev-vdW-DF2 search for a saddle and its ends in our DFT code, with the learned potential PET-MAD choosing the steps (76 atoms): 1,988 s on 16 vCPUs (Intel Xeon).", "rev-vdW-DF2 relaxation of a slab in our DFT code (64 atoms): 78 s on 16 vCPUs (Intel Xeon).", "rev-vdW-DF2 single point on a slab in our DFT code, with a search for lower electronic states, 3 runs (64 to 76 atoms): 122 to 643 s each on 16 vCPUs (AMD EPYC, Intel Xeon).", "r²SCAN+rVV10 single point on a slab in our DFT code, with a search for lower electronic states, 2 runs (64 to 76 atoms): 151 to 388 s each on 16 vCPUs (AMD EPYC, Intel Xeon).", "optB88-vdW single point on a slab in our DFT code, with a search for lower electronic states, 2 runs (64 to 76 atoms): 45 to 101 s each on 16 vCPUs (AMD EPYC, Intel Xeon).", "RPBE single point on a slab in our DFT code, with a search for lower electronic states, 2 runs (64 to 76 atoms): 29 to 94 s each on 16 vCPUs (AMD EPYC, Intel Xeon).", "searches for saddles and their ends with a learned potential, and not DFT (76 atoms): 13 s on one shared H100.", "rev-vdW-DF2 force constants of an adsorbate by finite differences in our DFT code, 2 runs (76 atoms): 1,518 to 1,873 s each on 16 vCPUs (AMD EPYC, Intel Xeon)."]}